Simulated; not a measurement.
{"formula": "LiYbW2O8", "space_group": "P2/c", "property": "cell", "units": {"volume": "Å³ per atom", "a": "Å", "b": "Å", "c": "Å", "β": "degrees"}, "notes": ["A calculated cell leaves out zero-point and thermal expansion, unless its method names them.", "The starting structure is a calculated one from the Materials Project, with 24 atoms in the primitive cell.", "The ground states with a U are in PBE+U (U = 6.2 eV on W).", "Each ground state has the lowest of a few collinear magnetic orders, which needn't be the real crystal's.", "A method without structure_from relaxed the crystal itself. Its time sums all of its runs on this crystal, with any search of magnetic orders. A method with structure_from starts from that ground state, whose runs its time leaves out, and so does one with relaxed_again_from, which then relaxes the crystal by its own method. Runs on elements and free atoms, which many crystals share, are mostly left out too. Machines differ, so like runs' times can differ severalfold. K-points are counted before symmetry."], "notes_on_several_methods": [{"methods": ["LDA", "PBE", "PBEsol", "revPBE", "RPBE", "PBE+D3", "revPBE+D3"], "note": "The ground state's runs didn't search the filling of the open d or f shell, so a state of lower energy, perhaps with a gap, may have been missed."}], "calculated": {"the local density approximation": [{"method": "LDA", "program": "dft", "values": {"volume": 11.45, "a": 4.902, "b": 5.755, "c": 10.719, "β": 114.69}, "magnetic_order": "ferromagnetic", "vCPU_hours": 9.6, "longest_run": "LDA single point (96 atoms, 108 k-points, spin-polarised): 9.4 min on 32 vCPUs (AMD EPYC)"}], "GGAs": [{"method": "BLYP", "program": "dft", "values": {"volume": 12.92, "a": 5.03, "b": 6.155, "c": 11.105, "β": 115.56}, "magnetic_order": "antiferromagnetic, undecided", "vCPU_hours": 11, "longest_run": "BLYP relaxation (48 atoms, 36 k-points, spin-polarised, 7 steps): 6.3 min on 16 vCPUs (AMD EPYC)"}, {"method": "PBE", "program": "dft", "values": {"volume": 12.47, "a": 5, "b": 6.014, "c": 10.968, "β": 114.8}, "magnetic_order": "ferromagnetic", "vCPU_hours": 6.5, "longest_run": "PBE relaxation (24 atoms, 120 k-points, spin-polarised, 7 steps): 6.0 min on 16 vCPUs (Intel Xeon)"}, {"method": "PBEsol", "program": "dft", "notes": ["PBEsol puts Yb's filled 4f levels too high, which narrows the gap of a compound of divalent Yb or closes it, and its volume can be 10% too small."], "values": {"volume": 11.91, "a": 4.953, "b": 5.86, "c": 10.835, "β": 114.6}, "magnetic_order": "ferromagnetic", "vCPU_hours": 54, "longest_run": "PBEsol single point (96 atoms, 128 k-points, spin-polarised): 87 min on 32 vCPUs (Intel Xeon)"}, {"method": "revPBE", "program": "dft", "values": {"volume": 12.87, "a": 5.039, "b": 6.102, "c": 11.063, "β": 114.78}, "magnetic_order": "ferromagnetic", "vCPU_hours": 11, "longest_run": "revPBE relaxation (24 atoms, 120 k-points, spin-polarised, 12 steps): 9.4 min on 16 vCPUs (Intel Xeon)"}, {"method": "RPBE", "program": "dft", "values": {"volume": 12.99, "a": 5.049, "b": 6.135, "c": 11.086, "β": 114.75}, "magnetic_order": "ferromagnetic", "vCPU_hours": 9.0, "longest_run": "RPBE single point (48 atoms, 160 k-points, spin-polarised): 5.2 min on 16 vCPUs (AMD EPYC)"}], "GGAs with dispersion forces": [{"method": "PBE+D3", "program": "dft", "values": {"volume": 12.11, "a": 4.972, "b": 5.919, "c": 10.869, "β": 114.69}, "magnetic_order": "ferromagnetic", "vCPU_hours": 6.1, "longest_run": "PBE+D3 single point (48 atoms, 180 k-points, spin-polarised): 2.8 min on 16 vCPUs (AMD EPYC)"}, {"method": "revPBE+D3", "program": "dft", "values": {"volume": 12.13, "a": 4.98, "b": 5.918, "c": 10.872, "β": 114.66}, "magnetic_order": "ferromagnetic", "vCPU_hours": 7.0, "longest_run": "revPBE+D3 relaxation (24 atoms, 120 k-points, spin-polarised, 9 steps): 2.6 min on 16 vCPUs (AMD EPYC)"}], "meta-GGAs": [{"method": "r²SCAN", "program": "dft", "values": {"volume": 11.94, "a": 4.964, "b": 5.864, "c": 10.838, "β": 114.73}, "magnetic_order": "ferromagnetic, undecided", "vCPU_hours": 30, "longest_run": "r²SCAN relaxation (48 atoms, 36 k-points, spin-polarised, 9 steps): 20 min on 32 vCPUs (AMD EPYC)"}, {"method": "r²SCAN+D3", "program": "dft", "values": {"volume": 11.78, "a": 4.954, "b": 5.816, "c": 10.795, "β": 114.58}, "magnetic_order": "ferromagnetic, undecided", "vCPU_hours": 44, "longest_run": "r²SCAN+D3 relaxation (48 atoms, 36 k-points, spin-polarised, 17 steps): 34 min on 32 vCPUs (AMD EPYC)"}, {"method": "r²SCAN+D4", "program": "dft", "values": {"volume": 11.83, "a": 4.954, "b": 5.833, "c": 10.805, "β": 114.63}, "magnetic_order": "antiferromagnetic, undecided", "vCPU_hours": 19, "longest_run": "r²SCAN+D4 relaxation (48 atoms, 36 k-points, spin-polarised, 9 steps): 10 min on 16 vCPUs (AMD EPYC)"}, {"method": "r²SCAN+rVV10", "program": "dft", "values": {"volume": 11.74, "a": 4.953, "b": 5.796, "c": 10.785, "β": 114.47}, "magnetic_order": "antiferromagnetic, undecided", "vCPU_hours": 26, "longest_run": "r²SCAN+rVV10 relaxation (48 atoms, 40 k-points, spin-polarised, 14 steps): 17 min on 16 vCPUs (AMD EPYC)"}], "functionals with a Hubbard U": [{"method": "PBE+U", "program": "dft", "values": {"volume": 12.46, "a": 5.013, "b": 5.988, "c": 10.978, "β": 114.84}, "magnetic_order": "ferromagnetic", "vCPU_hours": 12, "longest_run": "PBE+U single point (48 atoms, 36 k-points, spin-polarised, light settings): 10 min on 16 vCPUs (Intel Xeon)"}], "hybrid functionals": [{"method": "B3LYP", "program": "dft", "values": {"volume": 12.41, "a": 4.994, "b": 6.023, "c": 10.955, "β": 115.31}, "magnetic_order": "ferromagnetic, undecided", "vCPU_hours": 149, "longest_run": "B3LYP relaxation (48 atoms, 8 k-points, spin-polarised, 11 steps): 2.2 h on 32 vCPUs (AMD EPYC)"}, {"method": "HSE06", "program": "dft", "values": {"volume": 12.06, "a": 4.954, "b": 5.927, "c": 10.867, "β": 114.94}, "magnetic_order": "ferromagnetic, undecided", "vCPU_hours": 105, "longest_run": "HSE06 relaxation (48 atoms, 8 k-points, spin-polarised, 8 steps): 96 min on 32 vCPUs (AMD EPYC)"}, {"method": "HSE06+D3", "program": "dft", "values": {"volume": 11.65, "a": 4.924, "b": 5.808, "c": 10.753, "β": 114.58}, "magnetic_order": "antiferromagnetic, undecided", "vCPU_hours": 162, "longest_run": "HSE06+D3 relaxation (48 atoms, 12 k-points, spin-polarised, 8 steps): 2.1 h on 32 vCPUs (Intel Xeon)"}, {"method": "HSEsol", "program": "dft", "values": {"volume": 11.69, "a": 4.923, "b": 5.817, "c": 10.774, "β": 114.64}, "magnetic_order": "ferromagnetic, undecided", "vCPU_hours": 122, "longest_run": "HSEsol relaxation (48 atoms, 8 k-points, spin-polarised, 8 steps): 93 min on 32 vCPUs (AMD EPYC)"}, {"method": "PBE0", "program": "dft", "values": {"volume": 12.05, "a": 4.954, "b": 5.922, "c": 10.866, "β": 114.92}, "magnetic_order": "ferromagnetic, undecided", "vCPU_hours": 104, "longest_run": "PBE0 relaxation (48 atoms, 8 k-points, spin-polarised, 8 steps): 84 min on 32 vCPUs (AMD EPYC)"}, {"method": "r²SCAN0", "program": "dft", "values": {"volume": 11.78, "a": 4.933, "b": 5.842, "c": 10.798, "β": 114.66}, "magnetic_order": "ferromagnetic, undecided", "vCPU_hours": 110, "longest_run": "r²SCAN0 relaxation (48 atoms, 8 k-points, spin-polarised, 8 steps): 1.7 h on 32 vCPUs (Intel Xeon)"}, {"method": "r²SCANh", "program": "dft", "values": {"volume": 11.87, "a": 4.952, "b": 5.853, "c": 10.82, "β": 114.71}, "magnetic_order": "ferromagnetic, undecided", "vCPU_hours": 69, "longest_run": "r²SCANh relaxation (48 atoms, 8 k-points, spin-polarised, 6 steps): 30 min on 32 vCPUs (AMD EPYC)"}]}}